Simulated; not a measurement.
{"formula": "EuSi2", "space_group": "P6/mmm", "property": "magnetic moments under pressure", "method": {"name": "r²SCAN, from cells of slightly less and more volume with the shape and atoms relaxed, at 0 K", "program": "dft", "known_error": "In our tests of r²SCAN on three strongly magnetic metals, the net moment's fall with pressure was within 12% of the measured one in two of them, but three times too small in YFe₂, and in 29 crystals whose d ln m/d ln V was 1 or more, another meta-GGA found no magnetic order in half, and typically differed by a factor of two in the rest."}, "notes": ["The remaining notes are on the crystal's structure and ground state.", "A real form can lie above another if it is made at high pressure or temperature. DFT can also misrank two forms, as r²SCAN puts rutile above anatase, and hcp Co above bcc.", "r²SCAN puts Eu's filled 4f levels too high, which narrows the gap of a compound of divalent Eu or closes it, and its volume can be 5% too small. It also binds trivalent Eu too weakly, by about 0.6 eV for each Eu atom beyond its usual error, in our test against measurement.", "r²SCAN can choose the wrong magnetic order in a metal."], "caution": "Some of these results are doubtful; see the notes after them.", "structure": {"cell": {"a": 4.057, "c": 4.286}, "sites": [["Eu", "1a", 0, 0, 0], ["Si", "2d", "1/3", "2/3", 0.5]], "relaxed_in": "r²SCAN", "starting_structure": "a calculated one from the Materials Project"}, "values": {"log_moment_slope_with_log_volume": null, "hydrostatic_bulk_modulus_GPa": null}, "ground_state": {"method": "r²SCAN", "program": "dft", "energy_above_hull_meV_per_atom": 40, "magnetic_order": "antiferromagnetic"}, "notes_on_the_results": {"notes": ["Under pressure the cell's shape doesn't follow smoothly, so the numbers that follow may be far off, and don't count as results. With 2% less and more volume (steps of 0.02 in ln V), and the shape and atoms relaxed, in the same magnetic order, the pressure changes by +1.33 and −1.18 GPa, which is a bulk modulus of 62.9 GPa. Each 1% of volume changes a by 0.23% and c by 0.54%. The integral of the spin density's size, which is 2.36 μB per atom, changes by −0.05% when squeezed and by +0.05% when stretched, so d ln m/d ln V is 0.02.", "Its elastic constants didn't settle whether the structure is mechanically stable, and these results are for it with its symmetry kept.", "The remaining notes are on the crystal's structure and ground state.", "The crystal lies 40 meV per atom above another structure of this formula, a measured one (COD 1527357) in space group I4_1/amd.", "A non-collinear magnetic order, of which none was calculated, is likely to be lower."]}, "run_times": {"this_property": ["r²SCAN relaxation in a fixed cell, 8 runs (12 atoms, 360 k-points, spin-polarised): from 17 s (1 step) to 35 s (3 steps) on 16 vCPUs (AMD EPYC), summing to 3.4 min."]}}